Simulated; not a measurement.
{"material": "amorphous Ge₄₁Sb₂₃Se₃₆", "family": "infrared chalcogenide glasses", "design": {"base": "Ge", "second": "Se", "second_percent": 36, "third": "Sb", "third_percent": 23, "fourth": null, "fourth_percent": 0}, "nominal_atomic_percent": {"Ge": 41.0, "Sb": 23.0, "Se": 36.0}, "method": "One cell of this glass, which learned potentials quenched from the melt and DFT then relaxed. One cell's values scatter about the glass's. The melts were cooled under a load, which was chosen to bring six trial glasses near their measured densities. So fast a quench leaves more disorder than a real glass has, and the composition may really crystallise or unmix. The cells were relaxed in r²SCAN+rVV10 at one k-point, without spin, first by VASP and then more tightly by our DFT code, which moved this cell's atoms by up to 0.46 Å. The density, the neighbours, the spectrum and HSE06's levels are our DFT code's, of the cells as it left them. The moduli, the formation energy and any dielectric constant are VASP's, of the cells as VASP had left them. A cell counts as relaxed if no force is over 0.15 eV/Å. A learned potential proposes how the ions follow a strain or a field, and directions in which it slides are pinned. That can leave one cell's modulus a fifth too high. The moduli are Voigt's averages, an upper bound. Neighbours are counted within 0.4 Å of the sum of their covalent radii but not across four-membered rings, and their means are over the atoms. The mean bond length averages each kind of bond's median. The formation energy is from the elements' crystals and molecules, whose runs had their own cutoff and k-meshes, with no correction. The electrons' responses are plain r²SCAN's. The spectrum is our DFT code's, of independent electrons on a 2×2×2 mesh, with the empty bands raised by HSE06's shift. Tauc's line is fitted where α is 100,000 to 400,000 per cm. The index is at 1550 nm, from that spectrum alone. The index leaves out the defects' absorption, below the Tauc gap or under 0.25 eV in r²SCAN. A nearly gapless cell's index can be a fifth from the others'. In plain r²SCAN this cell's gap is 0.37 eV at Γ, but 0.01 eV on the spectrum's mesh, so a gap at Γ overstates its band gap.", "check_against_measurements": {"summary": "Against measurements on chalcogenide films and glasses, this method's mean error, and its root-mean-square error in a change, were: density 3% low and 4% (32 cases, and 1 with no value); Young's modulus 14% low and 20% (32 cases); index 7% high and 11% (18 cases); dielectric constant κ 4% high and 24% (8 cases, and 2 with no value); Tauc gap 22% low and 29% (27 cases). Over amorphous materials of all sorts, they were 1% high and 2% for 50 bond lengths, and 1% high and 13% for 53 coordination numbers. Between like materials the Tauc gap did no better than predicting no change. There were too few cases to judge dielectric constant κ. No formation energy or thermal conductivity was compared. The check didn't have our DFT code's relaxation, spectra and levels, so the errors with those are untested.", "properties": {"density": {"bar": "met", "least_change_taken_as_resolved": "10%"}, "Young's modulus": {"bar": "missed, with an error in a change of 20%, against a bar of 13% and 44% for predicting no change", "least_change_taken_as_resolved": "22%"}, "refractive index": {"bar": "missed, with an error in a change of 11%, against a bar of 3.5% and 22% for predicting no change", "least_change_taken_as_resolved": "13%"}, "mean bond length": {"bar": "missed, with an error in a change of 2.7% among films, against a bar of 2% and 22% for predicting no change", "least_change_taken_as_resolved": "4%"}, "mean coordination number": {"bar": "missed, with an error in a change of 13% (15% among films), against a bar of 10% and 69% for predicting no change", "least_change_taken_as_resolved": "17%"}}, "failed": {"Tauc gap, between like materials": "an error in a change of 29%, against a bar of 9% and 24% for predicting no change"}}, "atoms_in_the_cell": {"Ge": 40, "Sb": 22, "Se": 35}, "density_g_per_cm3": 5.25, "youngs_modulus_gpa": null, "mean_coordination": 3.113, "mean_bond_length_angstrom": 2.552, "formation_energy_ev_per_atom": -0.049, "refractive_index": 4.008, "tauc_gap_ev": 0.466, "bulk_modulus_gpa": null, "shear_modulus_gpa": null, "hse06_gap_between_levels_at_gamma_ev": 0.539, "failures": ["It gave no response to a field. As VASP had left it, its gap in r²SCAN is under 0.25 eV, which is too narrow for a finite field."], "structure_from_the_learned_potential": {"cubic_cell_side_angstrom": 13.868, "positions_angstrom": {"Ge": [[12.954, 12.503, 2.985], [11.366, 0.787, 12.016], [7.772, 0.576, 11.022], [1.4, 1.129, 8.535], [10.332, 2.537, 13.456], [6.655, 11.791, 2.854], [0.768, 7.821, 2.672], [5.144, 9.375, 5.809], [6.794, 1.826, 7.729], [12.034, 6.857, 9.061], [13.174, 4.739, 12.547], [1.996, 4.67, 4.271], [12.755, 12.379, 8.806], [12.194, 3.806, 0.91], [3.548, 11.081, 8.482], [10.885, 4.653, 3.138], [5.078, 11.105, 1.073], [5.666, 8.852, 13.81], [3.112, 0.773, 6.767], [6.311, 4.415, 11.75], [6.458, 12.236, 10.975], [2.438, 5.866, 11.035], [6.065, 8.355, 11.347], [6.314, 2.406, 10.196], [5.675, 3.544, 4.557], [11.551, 0.723, 2.154], [6.62, 8.986, 7.738], [8.7, 6.336, 0.822], [12.821, 9.189, 8.654], [4.408, 7.365, 4.586], [3.189, 8.251, 2.609], [4.867, 6.194, 10.895], [1.208, 7.994, 10.876], [5.677, 10.159, 9.69], [9.047, 1.748, 5.019], [4.203, 13.043, 11.875], [6.688, 6.525, 7.649], [8.365, 5.632, 12.352], [13.416, 3.262, 10.554], [9.046, 12.744, 0.035]], "Sb": [[3.756, 1.591, 10.761], [5.584, 13.575, 4.489], [11.108, 9.502, 0.997], [6.712, 6.039, 4.978], [7.217, 13.057, 6.853], [9.312, 6.735, 8.669], [11.596, 3.189, 8.606], [3.103, 10.905, 2.82], [13.386, 5.202, 7.45], [13.838, 8.981, 0.415], [1.63, 4.108, 9.158], [1.604, 11.996, 11.808], [7.102, 1.707, 3.168], [3.227, 2.596, 13.439], [9.245, 9.215, 7.247], [8.77, 7.979, 11.216], [9.336, 7.916, 4.636], [0.911, 11.594, 1.111], [2.183, 0.776, 4.193], [12.576, 7.3, 11.691], [11.602, 10.169, 3.753], [12.841, 0.95, 7.291]], "Se": [[8.446, 3.288, 6.787], [0.393, 5.448, 2.662], [10.996, 6.906, 1.223], [5.538, 3.664, 13.867], [3.901, 7.361, 0.529], [3.83, 3.805, 3.021], [11.382, 12.662, 13.379], [8.163, 1.116, 13.448], [3.256, 10.766, 6.092], [0.912, 2.834, 5.39], [8.532, 4.504, 2.348], [0.485, 12.837, 4.916], [7.814, 11.128, 12.682], [4.672, 2.72, 6.719], [7.528, 8.336, 1.429], [2.622, 6.328, 5.845], [13.713, 8.88, 4.57], [13.669, 1.011, 11.436], [2.646, 9.645, 11.936], [4.635, 13.325, 8.256], [11.224, 2.4, 4.302], [1.404, 12.457, 9.038], [12.532, 10.847, 6.97], [10.848, 5.923, 5.276], [4.829, 13.388, 0.303], [12.307, 10.619, 10.522], [4.742, 5.573, 8.604], [9.978, 0.295, 10.072], [1.782, 4.931, 13.148], [13.582, 1.938, 1.462], [9.639, 13.522, 5.9], [1.324, 8.677, 8.602], [7.08, 10.158, 4.534], [10.101, 4.164, 11.669], [8.962, 12.429, 2.372]]}}, "structure_relaxed_by_dft": {"cubic_cell_side_angstrom": 13.822, "positions_angstrom": {"Ge": [[12.885, 12.407, 3.035], [11.321, 0.974, 12.141], [7.824, 0.651, 10.96], [1.168, 1.0, 8.734], [10.264, 2.59, 0.054], [6.601, 11.736, 2.805], [0.68, 7.764, 2.539], [5.176, 9.322, 5.742], [6.609, 1.798, 7.662], [12.1, 6.846, 9.049], [13.311, 4.66, 12.524], [2.045, 4.453, 4.311], [12.33, 12.32, 9.008], [12.551, 3.909, 1.07], [3.386, 10.897, 8.453], [10.945, 4.697, 3.301], [5.036, 11.059, 0.992], [5.69, 8.826, 13.689], [2.951, 0.732, 6.926], [6.404, 4.42, 11.602], [6.54, 12.253, 10.814], [2.57, 5.902, 10.889], [6.191, 8.346, 11.244], [6.275, 2.371, 10.134], [5.633, 3.542, 4.45], [11.565, 0.741, 2.147], [6.564, 8.925, 7.725], [8.663, 6.342, 0.817], [12.782, 9.188, 8.718], [4.39, 7.359, 4.505], [3.139, 8.182, 2.52], [4.992, 6.226, 10.744], [1.28, 7.982, 10.836], [5.618, 10.159, 9.642], [8.966, 1.669, 5.009], [4.261, 13.044, 11.69], [6.723, 6.485, 7.546], [8.439, 5.644, 12.297], [13.455, 3.32, 10.458], [9.0, 12.748, 0.017]], "Sb": [[3.723, 1.697, 10.756], [5.445, 13.538, 4.388], [11.034, 9.504, 0.937], [6.69, 6.019, 4.883], [7.012, 12.985, 6.826], [9.389, 6.72, 8.582], [11.659, 3.329, 8.488], [3.034, 10.829, 2.713], [13.453, 5.334, 7.374], [13.784, 9.079, 0.334], [1.734, 4.147, 9.023], [1.678, 12.003, 11.58], [7.052, 1.685, 3.149], [3.329, 2.65, 13.47], [9.163, 9.226, 7.186], [8.866, 7.974, 11.146], [9.264, 7.757, 4.683], [0.844, 11.681, 1.071], [1.988, 0.702, 4.351], [12.647, 7.181, 11.672], [11.49, 10.139, 3.724], [12.752, 0.992, 7.178]], "Se": [[8.365, 3.176, 6.799], [0.415, 5.357, 2.537], [10.964, 6.938, 1.201], [5.646, 3.74, 13.759], [3.936, 7.317, 0.439], [4.02, 4.155, 2.837], [11.335, 12.665, 13.339], [8.084, 1.125, 13.378], [3.355, 10.765, 5.988], [0.578, 2.504, 5.679], [8.598, 4.418, 2.232], [0.506, 12.54, 4.989], [7.815, 11.139, 12.586], [4.488, 2.715, 6.623], [7.521, 8.36, 1.416], [2.549, 6.432, 5.685], [13.5, 8.662, 4.495], [13.628, 1.051, 11.38], [2.749, 9.652, 11.825], [4.467, 13.19, 8.377], [11.138, 2.336, 4.298], [1.112, 12.29, 8.891], [12.233, 10.753, 7.056], [10.506, 5.717, 5.636], [4.745, 13.334, 0.22], [12.328, 10.41, 10.719], [4.812, 5.492, 8.481], [10.034, 0.559, 10.061], [1.939, 4.948, 13.04], [13.698, 1.823, 1.505], [9.428, 13.366, 5.895], [1.321, 8.639, 8.531], [7.12, 10.167, 4.525], [10.235, 4.155, 11.927], [8.897, 12.403, 2.366]]}}, "structure_as_vasp_had_left_it": {"cubic_cell_side_angstrom": 13.827, "positions_angstrom": {"Ge": [[12.939, 12.413, 2.951], [11.329, 0.928, 12.103], [7.817, 0.626, 11.028], [1.221, 1.042, 8.658], [10.302, 2.552, 13.798], [6.622, 11.758, 2.823], [0.732, 7.804, 2.653], [5.166, 9.314, 5.781], [6.655, 1.77, 7.745], [12.076, 6.876, 8.996], [13.256, 4.693, 12.527], [1.995, 4.556, 4.28], [12.362, 12.451, 8.906], [12.492, 3.839, 1.035], [3.321, 10.844, 8.464], [10.967, 4.693, 3.313], [5.074, 11.082, 0.993], [5.686, 8.811, 13.727], [2.979, 0.668, 6.884], [6.373, 4.421, 11.658], [6.514, 12.248, 10.841], [2.547, 5.93, 10.869], [6.186, 8.349, 11.28], [6.292, 2.36, 10.2], [5.59, 3.532, 4.604], [11.593, 0.722, 2.117], [6.577, 8.96, 7.756], [8.688, 6.319, 0.816], [12.713, 9.246, 8.669], [4.475, 7.325, 4.534], [3.186, 8.212, 2.593], [4.987, 6.234, 10.756], [1.244, 8.007, 10.799], [5.567, 10.147, 9.682], [8.983, 1.685, 5.028], [4.226, 13.049, 11.705], [6.749, 6.525, 7.489], [8.431, 5.635, 12.305], [13.425, 3.344, 10.459], [9.02, 12.732, 0.052]], "Sb": [[3.712, 1.694, 10.726], [5.491, 13.527, 4.457], [11.07, 9.495, 0.948], [6.814, 6.002, 4.818], [7.06, 12.977, 6.901], [9.362, 6.795, 8.555], [11.633, 3.3, 8.473], [3.068, 10.868, 2.722], [13.4, 5.319, 7.321], [13.824, 8.985, 0.381], [1.689, 4.179, 9.013], [1.623, 12.018, 11.568], [7.022, 1.73, 3.2], [3.27, 2.653, 13.441], [9.163, 9.334, 7.211], [8.861, 7.973, 11.166], [9.328, 7.878, 4.687], [0.897, 11.623, 0.997], [2.168, 0.677, 4.25], [12.607, 7.249, 11.634], [11.495, 10.191, 3.734], [12.787, 0.989, 7.158]], "Se": [[8.372, 3.173, 6.844], [0.355, 5.401, 2.647], [10.979, 6.93, 1.254], [5.584, 3.737, 13.807], [3.901, 7.332, 0.487], [3.833, 3.749, 2.955], [11.356, 12.651, 13.351], [8.106, 1.119, 13.453], [3.289, 10.694, 5.981], [0.858, 2.702, 5.462], [8.645, 4.366, 2.188], [0.52, 12.641, 4.912], [7.797, 11.143, 12.624], [4.514, 2.644, 6.754], [7.534, 8.33, 1.432], [2.623, 6.367, 5.741], [13.518, 8.744, 4.566], [13.631, 1.06, 11.362], [2.71, 9.668, 11.802], [4.448, 13.131, 8.363], [11.177, 2.326, 4.325], [1.085, 12.334, 8.829], [12.216, 10.853, 7.008], [10.463, 5.751, 5.647], [4.747, 13.364, 0.224], [12.273, 10.484, 10.664], [4.906, 5.461, 8.489], [10.008, 0.486, 10.061], [1.897, 4.967, 13.024], [13.715, 1.791, 1.442], [9.457, 13.386, 5.92], [1.248, 8.633, 8.487], [7.097, 10.14, 4.511], [10.195, 4.124, 11.865], [8.934, 12.382, 2.403]]}}, "notes_on_the_results": {"why_null": "Values of youngs_modulus_gpa, bulk_modulus_gpa and shear_modulus_gpa that aren't known to be sound are left out."}, "run_times": ["melt and quench on a learned NEP in LAMMPS, and an anneal on PET-MAD-S 1.6, 6 runs (97 to 103 atoms): 1,204 to 1,684 s each on 4 vCPUs (AMD EPYC).", "r²SCAN+rVV10 relaxation in our DFT code, 6 runs (97 to 103 atoms): 84 to 193 s each on 8 vCPUs (AMD EPYC).", "r²SCAN optical spectrum and HSE06 levels in our DFT code, 6 runs (97 to 103 atoms): 104 to 326 s each on 16 vCPUs (AMD EPYC, Intel Xeon)."]}